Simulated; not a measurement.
{"formula": "RbBaRhH6", "space_group": "F-43m", "property": "relaxed structure and formation energy", "method": {"name": "r²SCAN", "program": "dft", "known_error": "On compounds other than oxides and halides in our tests, it missed measured formation enthalpies by 0.06 eV per atom and volumes by 1.6% on average. Its competing phases and elements may have used any of our builds. Put on one zero, their energies agreed within 0.13 meV per atom in nine of ten, but about one magnetic run in fifty ended in another state."}, "notes": ["A learned potential took the relaxation's first steps, and DFT finished it. No distortion of lower symmetry was looked for, except any that an order of spins or orbitals brings, so the crystal may be unstable against one.", "The hull is built from a list of measured and predicted phases of these elements, in the same method. Most of those were relaxed by a learned potential and then loosely by DFT, which in a few left the potential's cell as it was.", "In our tests the cohesive energies of 22 transition metals missed by 0.4 eV per atom on average, and a compound carries its elements' errors in proportion.", "The formation energy leaves out zero-point energy, which matters with so much hydrogen.", "The formation energy is relative to bcc Rb, bcc Ba, fcc Rh and H₂ molecules.", "Our list of phases has no other structure of this formula, so none was compared.", "The gap in r²SCAN is typically 20 to 30% too narrow, by our tests."], "values": {"formation_energy_eV_per_atom": -0.559, "energy_above_hull_meV_per_atom": 0, "cohesive_energy_eV_per_atom": 3.03, "band_gap_eV": 3.16, "gap_is_direct": false, "least_direct_gap_eV": 3.26, "density_g_per_cm3": 4.06, "volume_Å3_per_atom": 15.07, "magnetic_order": "none", "dimensions_of_bonding": 3, "is_polar": false, "nearest_neighbours_Å": {"Rh–H": 1.67, "Ba–H": 2.91, "Rb–H": 2.91}, "neighbours": {"Rb": "12 H at 2.91 Å [distorted RbH₁₂ cuboctahedron]", "Ba": "12 H at 2.91 Å [distorted BaH₁₂ cuboctahedron]", "Rh": "6 H at 1.67 Å [RhH₆ octahedron]", "H": "1 Rh at 1.67 Å, 2 Rb at 2.91 Å and 2 Ba at 2.91 Å"}, "shortest_distances_of_other_pairs_Å": {"Rb–Rh": 3.53, "Ba–Rh": 3.53}, "lowest_mixture_of_other_formulas": [{"formula": "Ba3Rh2H12", "space_group": "P-3m1", "share_of_atoms": 0.63, "formation_energy_eV_per_atom": -0.603, "structure_is_by_analogy": true}, {"formula": "Rb3RhH6", "space_group": "Fm-3m", "share_of_atoms": 0.37, "formation_energy_eV_per_atom": -0.393, "structure_is_from": "Alexandria"}], "energy_above_that_mixture_meV_per_atom": -33}, "structure": {"cell": {"a": 8.155}, "sites": [["Rb", "4a", 0, 0, 0], ["Ba", "4b", 0.5, 0.5, 0.5], ["Rh", "4c", 0.25, 0.25, 0.25], ["H", "24g", 0.0457, 0.25, 0.25]], "relaxed_in": "r²SCAN", "before_relaxation": {"source": "a calculated one, made by putting other elements into a structure from the Materials Project or the Crystallography Open Database and relaxing it with the learned potential PET-OMat", "space_group": "F-43m", "cell": {"a": 8.214}, "sites": [["Rb", "4a", 0, 0, 0], ["Ba", "4b", 0.5, 0.5, 0.5], ["Rh", "4c", 0.25, 0.25, 0.25], ["H", "24g", 0.0462, 0.25, 0.25]]}}, "notes_on_the_results": {"notes": ["Through its 12 H, Ba shares faces with 4 Rh, and corners with 12 Ba. Through its 6 H, Rh shares faces with 4 Ba. That count leaves out Rb.", "No moments survive from a start with parallel spins.", "The band gap is indirect, from Γ to X. The least direct gap lies at X."]}, "run_times": {"relaxation_and_ground_state": ["The learned potential PET-MAD, first guess at the structure, which DFT may not use (9 atoms): 11 s on 4 vCPUs (AMD EPYC).", "r²SCAN single point, 2 runs (9 atoms): 5 s (7×7×7 k-mesh) and 8 s (4×4×4 k-mesh, spin-polarised) on 4 vCPUs (Intel Xeon).", "r²SCAN relaxation (9 atoms, 4×4×4 k-mesh, 4 steps): 6 s on 4 vCPUs (AMD EPYC).", "r²SCAN single point with band energies, 3 runs (9 atoms, 4×4×4 k-mesh): from 6 s (bands at 33 k-points) to 8 s (bands at 18 k-points) on 4 vCPUs (AMD EPYC), summing to 20 s.", "Together these used 3.3 vCPU-minutes."]}}